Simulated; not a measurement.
{"material": "amorphous SiO₂/largely crystalline HfO₂ with an oxide layer of 50% Ga and 50% Sn, at 3.6×10¹⁴ cations/cm²", "family": "thinner and thicker dipole layers between amorphous silica and largely crystalline hafnia", "design": {"dopant": "Sn", "codopant": "Ga", "share": 50, "cations": 4}, "added_cations_1e14_per_cm2": {"Ga": 1.81, "Sn": 1.81}, "method": "Learned potentials made this structure. NEP89 quenched the two films, and PET-MAD relaxed them, and then, with every mass set to 25 u, melted the middle of the stack at 5000 K, held it at 3200 K for 4.5 ps, cooled it to 1400 K in 9 ps and then to 100 K, and relaxed it. r²SCAN at 500 eV (PAW, Γ point, dipole correction) then relaxed it for up to 12 steps, towards 0.12 eV/Å. Atoms tagged 0 stayed where the potentials put them, and those tagged 2 moved as one body. The undoped stacks' and crystalline oxides' values were calculated beforehand in the DFT code, with the same PAW files. A threshold shift is the vacuum step of a blank, which is the same stack with a layer of HfO₂, less this stack's. The blank's layer has as many cations as this one. What HSE06 adds to the blank is taken from a blank with eight. No cell was tested for whether bonds still join the silica to the hafnia.", "check_against_measurements": "At this dose the method failed its check. With La, Al and Y, mean shifts from the blank were 0.165 V off, where predicting no shift gives 0.166, though the three came out in the measured order. From the stack with no layer, which wasn't the check's zero, they were 0.05 V off. The measured values were interpolated or scaled from other doses, and the other elements and quantities are unchecked at this one. No measured shift was compared for Ga. No measured shift was compared for Sn.", "limits": "There is no silicon channel, gate metal or fixed charge, and the layer was put at the interface by hand. The potentials have no explicit long-range electrostatics. PET-MAD's energies favour large dipoles more than r²SCAN's do, so it probably exaggerates differences between layers. The slab's free faces can set its gap. The melt's height is fixed by an assumed volume for each oxide, which the added thickness mostly repeats.", "note": "This is one small glass. Its step scatters from glass to glass by 0.6 to 1.2 V, depending on the layer, so only the mean of many is a prediction. A state's shares are as the DFT code divides it among the atoms, and another division would give other shares.", "zero_of_the_shifts": "The blank only adds HfO₂ to HfO₂, which should shift nothing, yet its vacuum step lies 0.21 ± 0.05 V from that of the stack with no layer, for an unknown cause. So the zero of these shifts is unsure by about that much, and those from the blank were mostly more negative than the measured ones.", "threshold_shift_of_all_cells_V": {"mean": 0.028, "standard_error": 0.079, "cells": 119, "mean_from_the_stack_with_no_layer": 0.277}, "r2SCAN": {"vacuum_step_hafnia_less_silica_eV": -1.232, "slab_gap_eV": 4.176, "highest_filled_state_shares": {"O": 0.95, "Si": 0.0, "Hf": 0.04, "Sn": 0.0, "Ga": 0.0}, "lowest_empty_state_shares": {"O": 0.61, "Si": 0.04, "Hf": 0.09, "Sn": 0.21, "Ga": 0.05}, "threshold_shift_V": -0.637, "largest_force_left_eV_per_angstrom": 0.099, "dopants": {"Ga": {"effective_coordination_number": 4.84, "oxygen_bond_angstrom": 1.942, "share_of_its_oxygens_on_Si": 0.0, "share_of_its_oxygens_on_Hf": 0.89}, "Sn": {"effective_coordination_number": 4.47, "oxygen_bond_angstrom": 1.977, "share_of_its_oxygens_on_Si": 0.56, "share_of_its_oxygens_on_Hf": 0.44}}, "Si_O_Si_bridges": 45, "oxygens_on_one_Si": 6, "O_O_bonds": 0}, "structure_from_the_learned_potentials": {"cell_angstrom": [10.5, 10.5, 28.0], "elements": "O O O O Si O O Si Si Si O O Si O O O O Si Si O O O O O Si Si O Si O O O O O Si Si Si O Si Si Si Si O O O O O O Si O O O O O O O O O O Si Si Si O O Si O O Si O O O Si O O O Hf O O Hf O O O Hf O O Hf O Hf Hf O O O O Hf Hf Hf O O O Hf Hf O O O O O O O Hf Hf Hf Hf O O Hf Hf O O O O Hf O O Hf Hf O Hf O Hf O O O Hf O O O O O O Hf O O O O O O Sn Ga O O O O Sn O Ga O", "tags": "01001011111001110110111010011010100000000111001001101010000100000110111021211212122221222112111221122222221111111222111112112112121212122222121111111111111", "positions_angstrom": [[6.782, 2.084, 7.561], [6.732, 7.799, 10.236], [2.41, 1.189, 8.358], [6.141, 0.869, 5.321], [0.696, 6.424, 12.393], [6.708, 7.78, 6.59], [5.14, 8.831, 13.929], [10.451, 0.88, 11.553], [10.217, 5.327, 9.852], [6.438, 9.8, 13.63], [2.214, 3.234, 12.055], [4.824, 8.987, 5.442], [7.979, 6.825, 7.008], [4.916, 2.376, 11.956], [4.908, 6.203, 9.579], [0.634, 6.393, 10.746], [10.348, 5.186, 8.243], [2.5, 0.352, 9.769], [8.234, 7.392, 9.905], [9.706, 1.882, 7.964], [1.37, 0.828, 10.822], [7.868, 9.076, 13.289], [8.706, 5.862, 10.236], [5.014, 4.557, 7.758], [5.251, 1.022, 11.183], [10.426, 5.354, 6.628], [1.465, 5.712, 6.176], [0.64, 3.577, 11.991], [2.172, 9.331, 9.353], [2.702, 5.34, 8.454], [0.082, 3.876, 10.482], [10.083, 3.88, 6.071], [10.379, 2.213, 12.467], [9.359, 0.531, 8.798], [7.016, 2.098, 5.948], [4.957, 0.007, 6.049], [5.346, 5.989, 5.5], [6.513, 0.741, 8.418], [1.21, 9.049, 8.082], [5.143, 7.518, 6.109], [9.977, 2.309, 6.417], [5.296, 6.638, 12.223], [9.734, 10.492, 15.299], [0.276, 4.91, 12.866], [9.336, 6.486, 6.132], [7.905, 10.429, 8.437], [3.866, 0.505, 10.56], [2.366, 6.455, 7.326], [0.948, 1.643, 6.082], [4.186, 8.423, 10.889], [6.215, 1.206, 9.918], [7.331, 5.355, 7.197], [0.614, 1.46, 17.266], [8.602, 1.874, 5.608], [3.927, 3.948, 10.326], [1.222, 7.476, 7.872], [6.362, 3.542, 5.548], [3.753, 7.246, 6.972], [2.174, 0.802, 6.762], [5.298, 7.243, 10.718], [5.979, 4.816, 6.478], [10.334, 9.829, 8.357], [5.356, 10.391, 7.647], [4.13, 4.898, 9.074], [1.809, 9.721, 6.734], [2.154, 6.755, 12.934], [3.812, 3.554, 11.907], [3.577, 0.885, 5.942], [9.34, 0.845, 10.389], [4.138, 4.508, 13.163], [9.217, 8.769, 12.425], [8.545, 7.534, 8.327], [7.639, 5.562, 20.852], [7.61, 1.727, 17.028], [2.387, 6.681, 21.149], [2.404, 9.376, 18.794], [1.136, 8.966, 16.644], [9.389, 1.43, 21.15], [2.043, 0.498, 15.38], [7.637, 8.088, 20.66], [5.87, 4.229, 18.866], [4.137, 4.098, 22.249], [4.129, 2.841, 20.666], [5.888, 8.054, 22.612], [2.387, 1.433, 21.15], [6.141, 0.246, 14.95], [5.889, 6.68, 21.144], [4.137, 9.347, 22.247], [2.39, 5.247, 22.679], [9.636, 4.165, 18.51], [4.098, 6.644, 17.108], [0.634, 8.088, 20.663], [7.65, 8.347, 18.52], [0.846, 9.574, 14.798], [4.204, 3.019, 18.476], [5.891, 5.246, 22.672], [0.636, 2.839, 20.668], [4.081, 1.532, 17.084], [5.944, 0.382, 17.252], [5.889, 1.43, 21.149], [9.388, 2.803, 22.62], [2.385, 8.055, 22.618], [5.888, 10.494, 22.675], [2.389, 10.496, 22.676], [4.137, 0.316, 20.857], [7.637, 2.838, 20.665], [2.379, 4.092, 18.261], [0.65, 8.043, 18.467], [7.704, 3.082, 18.522], [0.683, 2.925, 18.626], [4.09, 8.187, 18.479], [2.202, 4.848, 15.578], [5.763, 9.43, 18.668], [0.638, 9.343, 22.247], [7.638, 9.343, 22.246], [9.389, 10.493, 22.677], [0.454, 6.388, 17.178], [3.912, 1.942, 14.355], [5.88, 6.949, 19.012], [9.224, 0.45, 17.163], [9.314, 6.957, 19.048], [7.638, 0.313, 20.858], [3.955, 0.04, 14.767], [5.973, 5.632, 17.423], [9.387, 8.052, 22.615], [2.368, 0.338, 17.437], [2.368, 6.86, 18.96], [7.64, 4.096, 22.245], [5.902, 1.679, 18.94], [9.387, 5.246, 22.674], [4.811, 4.06, 16.598], [0.638, 4.095, 22.252], [2.458, 1.684, 19.056], [5.887, 2.806, 22.617], [4.102, 9.632, 16.664], [0.638, 0.312, 20.857], [0.64, 5.56, 20.858], [2.387, 2.805, 22.622], [9.39, 6.679, 21.145], [4.129, 8.09, 20.663], [9.31, 1.703, 19.027], [4.137, 5.564, 20.858], [2.669, 9.349, 13.627], [7.618, 6.959, 17.076], [9.053, 8.437, 10.863], [3.686, 3.78, 14.947], [9.179, 5.739, 17.559], [9.57, 9.408, 18.47], [10.165, 7.583, 13.086], [6.0, 0.089, 12.273], [7.712, 4.541, 17.065], [3.762, 7.867, 12.751], [10.231, 10.078, 12.561], [2.306, 5.693, 17.222], [7.579, 9.706, 17.015]]}, "structure_after_r2SCAN": {"cell_angstrom": [10.5, 10.5, 28.0], "elements": "O O O O Si O O Si Si Si O O Si O O O O Si Si O O O O O Si Si O Si O O O O O Si Si Si O Si Si Si Si O O O O O O Si O O O O O O O O O O Si Si Si O O Si O O Si O O O Si O O O Hf O O Hf O O O Hf O O Hf O Hf Hf O O O O Hf Hf Hf O O O Hf Hf O O O O O O O Hf Hf Hf Hf O O Hf Hf O O O O Hf O O Hf Hf O Hf O Hf O O O Hf O O O O O O Hf O O O O O O Sn Ga O O O O Sn O Ga O", "tags": "01001011111001110110111010011010100000000111001001101010000100000110111021211212122221222112111221122222221111111222111112112112121212122222121111111111111", "positions_angstrom": [[6.782, 2.084, 7.561], [6.783, 7.739, 10.32], [2.41, 1.189, 8.358], [6.141, 0.869, 5.321], [0.708, 6.33, 12.376], [6.708, 7.78, 6.59], [5.19, 8.6, 13.832], [10.471, 0.855, 11.543], [10.231, 5.276, 9.847], [6.443, 9.629, 13.569], [2.234, 3.252, 12.075], [4.824, 8.987, 5.442], [7.979, 6.825, 7.008], [4.943, 2.356, 11.904], [4.936, 6.237, 9.452], [0.653, 6.342, 10.738], [10.348, 5.186, 8.243], [2.512, 0.338, 9.764], [8.267, 7.34, 9.904], [9.706, 1.882, 7.964], [1.396, 0.828, 10.822], [7.88, 8.946, 13.194], [8.72, 5.805, 10.226], [5.014, 4.557, 7.758], [5.257, 0.968, 11.19], [10.426, 5.354, 6.628], [1.465, 5.712, 6.176], [0.647, 3.535, 11.986], [2.177, 9.318, 9.351], [2.702, 5.34, 8.454], [0.123, 3.827, 10.462], [10.083, 3.88, 6.071], [10.397, 2.178, 12.469], [9.359, 0.531, 8.798], [7.016, 2.098, 5.948], [4.957, 0.007, 6.049], [5.346, 5.989, 5.5], [6.513, 0.741, 8.418], [1.21, 9.049, 8.082], [5.143, 7.518, 6.109], [9.977, 2.309, 6.417], [5.248, 6.38, 12.098], [9.753, 9.931, 15.247], [0.196, 4.854, 12.843], [9.336, 6.486, 6.132], [7.905, 10.429, 8.437], [3.883, 0.447, 10.55], [2.366, 6.455, 7.326], [0.948, 1.643, 6.082], [4.227, 8.338, 10.923], [6.225, 1.169, 9.928], [7.331, 5.355, 7.197], [0.62, 0.827, 17.272], [8.602, 1.874, 5.608], [3.942, 4.025, 10.376], [1.222, 7.476, 7.872], [6.362, 3.542, 5.548], [3.753, 7.246, 6.972], [2.174, 0.802, 6.762], [5.323, 7.166, 10.675], [5.979, 4.816, 6.478], [10.334, 9.829, 8.357], [5.356, 10.391, 7.647], [4.13, 4.898, 9.074], [1.809, 9.721, 6.734], [2.178, 6.516, 12.941], [3.846, 3.537, 11.929], [3.577, 0.885, 5.942], [9.353, 0.844, 10.385], [4.205, 4.342, 13.287], [9.269, 8.734, 12.383], [8.545, 7.534, 8.327], [7.658, 4.95, 20.778], [7.645, 1.146, 16.993], [2.406, 6.069, 21.075], [2.414, 8.753, 18.755], [1.169, 8.409, 16.585], [9.408, 0.817, 21.076], [2.045, 0.032, 15.404], [7.656, 7.476, 20.586], [5.882, 3.635, 18.788], [4.156, 3.485, 22.175], [4.148, 2.229, 20.592], [5.906, 7.442, 22.538], [2.406, 0.82, 21.076], [6.146, -0.042, 14.96], [5.908, 6.068, 21.07], [4.155, 8.734, 22.173], [2.409, 4.635, 22.605], [9.676, 3.566, 18.413], [4.122, 6.07, 17.031], [0.653, 7.475, 20.589], [7.663, 7.744, 18.446], [0.89, 9.07, 14.77], [4.232, 2.425, 18.386], [5.909, 4.634, 22.599], [0.654, 2.226, 20.594], [4.098, 0.963, 16.916], [5.972, -0.206, 17.21], [5.907, 0.818, 21.075], [9.407, 2.19, 22.547], [2.404, 7.442, 22.544], [5.906, 9.882, 22.602], [2.407, 9.884, 22.603], [4.156, -0.297, 20.783], [7.656, 2.226, 20.591], [2.403, 3.496, 18.21], [0.656, 7.458, 18.405], [7.731, 2.502, 18.461], [0.709, 2.332, 18.567], [4.123, 7.611, 18.397], [2.134, 4.29, 15.574], [5.798, 8.83, 18.619], [0.656, 8.731, 22.174], [7.657, 8.73, 22.172], [9.407, 9.88, 22.603], [0.454, 5.825, 17.118], [3.81, 1.564, 14.16], [5.908, 6.349, 18.933], [9.239, -0.14, 17.123], [9.324, 6.343, 18.98], [7.657, -0.299, 20.785], [3.953, -0.267, 14.777], [5.993, 5.051, 17.345], [9.406, 7.439, 22.541], [2.393, -0.265, 17.415], [2.379, 6.244, 18.874], [7.658, 3.484, 22.171], [5.889, 1.083, 18.862], [9.406, 4.633, 22.601], [4.822, 3.488, 16.531], [0.657, 3.482, 22.178], [2.518, 1.086, 18.979], [5.906, 2.193, 22.543], [4.125, 9.066, 16.642], [0.657, -0.301, 20.784], [0.659, 4.948, 20.785], [2.405, 2.193, 22.548], [9.409, 6.067, 21.072], [4.148, 7.478, 20.589], [9.321, 1.111, 18.973], [4.156, 4.952, 20.784], [2.698, 9.067, 13.58], [7.641, 6.378, 16.994], [9.142, 8.364, 10.83], [3.669, 3.349, 14.906], [9.198, 5.15, 17.467], [9.574, 8.801, 18.411], [10.272, 7.576, 13.082], [5.985, 0.021, 12.286], [7.733, 3.956, 17.018], [3.79, 7.618, 12.722], [10.241, 10.045, 12.508], [2.308, 5.126, 17.212], [7.592, 9.121, 16.939]]}, "run_times": ["melt and quench of 2 cells with the learned potential PET-MAD, 64 runs (155 atoms): 1,915 to 4,981 s each on 4 vCPUs (AMD EPYC, Intel Xeon).", "r²SCAN relaxation, 128 runs (155 atoms): 108 to 999 s each on 16 vCPUs (AMD EPYC, Intel Xeon).", "HSE06 single point, 4 runs (155 atoms): 549 to 798 s each on 16 vCPUs (AMD EPYC, Intel Xeon)."]}